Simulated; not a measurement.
{"formula": "ScIrPdZn", "space_group": "F-43m", "property": "Bader charges", "method": {"name": "r²SCAN, with Bader's analysis of the density", "program": "our DFT code", "known_error": "In our tests on over 100 crystals, our DFT code's and VASP's mean charges of an element differed by 0.01 e in the median, and by about 0.3 e at most, in perchlorates, where our DFT code's match a calculation with all the electrons."}, "notes": ["A Bader charge is not an oxidation state: in a salt it's usually smaller, and in an alloy it also counts how the atoms share the space.", "Our own script averages the atoms' charges, and gives any maximum of the density on a bond between two like atoms of a non-metal or metalloid to those atoms.", "Electrons between the atoms, as in an electride, count as an atom's unless the density has a maximum there.", "The values leave out spin–orbit coupling."], "values": {"mean_charges_e": {"Sc": 1.62, "Ir": -1.33, "Pd": -0.67, "Zn": 0.38}, "mean_basin_volumes_Å3": {"Sc": 9.4, "Ir": 22.0, "Pd": 18.0, "Zn": 11.8}}, "structure": {"cell": {"a": 6.255}, "sites": [["Sc", "4a", 0, 0, 0], ["Ir", "4c", 0.25, 0.25, 0.25], ["Pd", "4d", 0.75, 0.75, 0.75], ["Zn", "4b", 0.5, 0.5, 0.5]], "relaxed_in": "r²SCAN", "starting_structure": "a calculated one from the Alexandria database"}, "ground_state": {"method": "r²SCAN", "program": "our DFT code", "energy_above_hull_meV_per_atom": 94, "magnetic_order": "none"}, "run_times": {"this_property": ["Our DFT code, r²SCAN single point with Bader charges (4 atoms, 15×15×15 k-mesh): 8 s on 4 vCPUs (AMD EPYC)."]}}